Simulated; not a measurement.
{"formula": "MnB2", "space_group": "P6/mmm", "property": "dilute substitutional solute", "of": {"solute": "O", "on_the_site_of": "B"}, "method": {"name": "r²SCAN supercell, relaxed in a fixed cell and corrected for its strain", "program": "dft", "known_error": "In pure non-magnetic metals, plain r²SCAN missed 22 measured heats of solution by 0.13 eV on average and up to 0.5, 32 changes of volume by 0.6 Å³ and up to 3.8, with transition metals' the worst, and 18 bindings with a vacancy by 0.07 eV and up to 0.2, and all three heats at saturation were 0.3 to 0.7 eV too high; no compound was checked; no magnet was checked in this functional."}, "notes": ["One atom of O took the place of one of B in an antiferromagnetic supercell of 96 atoms that repeats every 10.0 Å, and the atoms were relaxed in the fixed cell.", "The remaining notes are on the crystal's structure and ground state.", "r²SCAN can give a metal moments that are too large, or that the real one lacks, and can choose the wrong order."], "structure": {"cell": {"a": 3.005, "c": 3.02}, "sites": [["Mn", "1a", 0, 0, 0], ["B", "2d", "1/3", "2/3", 0.5]], "relaxed_in": "r²SCAN", "starting_structure": "a measured one from the Crystallography Open Database"}, "values": {"replaces": "B", "heat_of_solution_from_its_element_eV": 1.07, "chemical_potential_of_the_replaced_atom_for_that_heat_from_its_element_eV": -0.08, "heat_of_solution_at_saturation_eV": 5.86, "change_of_volume_Å3_per_solute_atom": 4.7}, "ground_state": {"method": "r²SCAN", "program": "dft", "energy_above_hull_meV_per_atom": 3, "magnetic_order": "antiferromagnetic"}, "notes_on_the_results": {"notes": ["Its heat of solution on B is 1.07 eV, counted from O₂ molecules. That is for the growth of the host that favours the solute most, with a chemical potential, counted from the element at 0 K, of −0.08 eV for B, in equilibrium with solid MnB₄ from the Materials Project and solid MnB from the Materials Project. At saturation the heat on B is 5.86 eV, with chemical potentials, counted from the elements at 0 K, of −4.79 eV for O and −0.08 eV for B, in equilibrium with solid MnB₄ from the Materials Project, solid MnB from the Materials Project and solid B₆O from the Materials Project. The higher the heat at saturation, the less dissolves there. The other elements' sites weren't calculated, and may be cheaper.", "Relaxing moves the nearest atoms: 3 B by between 0.02 Å inwards and 0.14 Å outwards. The O ends 0.49 Å off the site, and as nearest neighbours has 3 B at 1.50 to 2.36 Å and 2 Mn at 2.19 Å. By the cell's stress and the host's bulk modulus, each atom of O would swell the crystal by 4.7 Å³, or 60% of a mean atom's volume. For the fixed cell's strain, 0.01 eV has been taken off its energy there. The O has next to no moment.", "No site between the atoms was calculated. The cell was relaxed again after the O had been pushed 0.3 Å off its place, so that no symmetry could hold it. That gained no more than 0.02 eV. A lower form may still have been missed. Zero-point motion and the entropy of vibrations are left out."]}, "run_times": {"this_property": ["Choice of a supercell: 2 s on 16 vCPUs (AMD EPYC).", "r²SCAN single point (6 atoms, 3,072 k-points, spin-polarised): 23 s on 16 vCPUs (AMD EPYC).", "r²SCAN single point, 3 runs (spin-polarised): from 23 s (6 atoms, 3,072 k-points) to 4.8 min (96 atoms, 192 k-points) on 16 vCPUs (AMD EPYC), summing to 5.8 min.", "r²SCAN relaxation in a fixed cell, 3 runs (96 atoms, 3×3×3 k-mesh, spin-polarised): from 2.4 min (5 steps) to 2.6 min (9 steps) on 16 vCPUs (AMD EPYC), summing to 7.5 min.", "Together these used 3.7 vCPU-hours.", "Its runs, timed or not, include those on the perfect crystal, but not any shared ones behind its elements' energies and its competing phases."]}}